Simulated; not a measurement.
{"formula": "Sr3CaCu", "space_group": "Pm-3m", "property": "orbital make-up of the electronic states", "method": {"name": "r²SCAN, with Löwdin's projections of the states", "program": "our DFT code", "known_error": "In our tests on 61 crystals, our DFT code and VASP agreed within 0.05 eV on a centre and 1 point on a share nine times in ten, but another choice of orbitals often changes a share by 10 to 60% of itself, and typically moves a centre by 0.1 eV, or by 0.3 for an early metal's d and 0.7 for a metal's p."}, "notes": ["Our DFT code projects the states on free atoms' orbitals, made orthogonal by Löwdin's method, and our own script averages over energy, so counts and shares are approximate."], "caution": "Some of these results are doubtful; see the notes after them.", "structure": {"cell": {"a": 6.086}, "sites": [["Sr", "3c", 0, 0.5, 0.5], ["Ca", "1a", 0, 0, 0], ["Cu", "1b", 0.5, 0.5, 0.5]], "relaxed_in": "r²SCAN", "starting_structure": "a calculated one from the Alexandria database"}, "values": {"filled_shells": null, "shares_at_the_fermi_level_percent": null}, "ground_state": {"method": "r²SCAN", "program": "our DFT code", "energy_above_hull_meV_per_atom": 81, "magnetic_order": "ferromagnetic"}, "notes_on_the_results": {"notes": ["A run for this analysis departs from the ground state's: a moment differs by 0.23 μB. So one of the two isn't converged, or they are in different states. For that reason its figures, which follow, don't count as the crystal's values. Filled states per atom, of the shells that this analysis covers, with their centre, and in brackets their mean energies around the 10% and the 90% mark: Cu 3d, 9.9 electrons at −3.20 eV (−3.26 to −3.13). Energies are from the Fermi level, and states are counted down to −12 eV. A shell may have gaps between its marks, and a little weight in a distant band can pull either one far out.", "A run for this analysis departs from the ground state's: a moment differs by 0.23 μB. So one of the two isn't converged, or they are in different states. For that reason its figures, which follow, don't count as the crystal's values. States at the Fermi level, per eV and per atom of each element: Sr 4d 0.622, Ca 3d 0.519 and Cu 3d 0.029. So the states there are 51% Sr 4d, 14% Ca 3d, 1% Cu 3d and 34% in other orbitals. The d shells of Sr and Ca are wide enough to take in part of their neighbours' states, so their shares can be too high. All the states, of both spins, per eV and atom: 0.726 at the Fermi level. Below it they average 0.670 over 0.3 eV and 0.648 over 1.5 eV, and above it 1.015 and 1.481. Within 1.5 eV of the Fermi level, and averaged over about 0.1 eV, that density is highest (1.92) at +0.40 eV. It is lowest (0.34) at the lower end of that range.", "The remaining notes are on the crystal's structure and ground state.", "DFT often gives a metal weak moments that the real one lacks, so this one's may not be real."]}, "run_times": {"this_property": ["Our DFT code, r²SCAN single point with density of states, 4 runs (5 atoms, 6×6×6 k-mesh, 11×11×11 k-mesh for the density of states, spin-polarised): 58 to 72 s each on 4 vCPUs, summing to 4.2 min.", "Our DFT code, r²SCAN single point with density of states, 4 runs (5 atoms, 9×9×9 k-mesh, 11×11×11 k-mesh for the density of states, spin-polarised): 21 to 38 s each on 16 vCPUs (Intel Xeon), summing to 2.1 min.", "Together these used 50 vCPU-minutes.", "Of these, the runs added for the analysis of the shells (methods run: r²SCAN) used 27 vCPU-minutes.", "Of these, the runs added for the analysis of the Fermi level (methods run: r²SCAN) used 23 vCPU-minutes.", "A calculation may also rest on runs that weren't added for it."]}}